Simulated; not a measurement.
{"formula": "TaNb(PO4)3", "space_group": "R3c", "property": "electronic permittivity and Born charges", "method": {"name": "HSE06 perturbation theory, with the ions held, on the structure from r²SCAN, in its magnetic order", "program": "dft", "known_error": "In our tests of HSE06 on 15 magnetic insulators, beside four in which it gave no value or didn't finish, the electronic permittivity was typically 6% from the measured one, and no crystal's mean error was much over 10%, except in two compounds of Eu, whose values were 20 and 51% too high, but no tested crystal had a moment on a 4d or 5d metal."}, "notes": ["The indices and the reflectance, at normal incidence, hold well below the gap and above the vibrations, and the polarisability is by Clausius and Mossotti's relation. A single permittivity is a mean over directions, and the single index and the reflectance follow from the mean electronic permittivity. The principal indices are listed lowest first, and the birefringence is their spread.", "Tensors have x along a and y in the plane of a and b, and a Born tensor is that of the atom at its site's listed position, with a row for each direction of the field. An element's sites are numbered in the structure's order.", "The values leave out spin–orbit coupling.", "The remaining notes are on the crystal's structure and ground state.", "r²SCAN can choose the wrong magnetic order, or give one to a crystal that really has none."], "caution": "Some of these results are doubtful; see the notes after them.", "values": {"electronic_permittivity": 3.07, "refractive_index": 1.75, "principal_refractive_indices": [1.739, 1.757, 1.757], "birefringence": 0.019, "reflectance_below_the_gap": 0.075, "electronic_polarisability_Å3_per_formula_unit": 23.9, "electronic_permittivity_tensor": [[3.09, 0, 0], [0, 3.09, 0], [0, 0, 3.02]], "born_charges_e": [{"site": "Ta", "mean": 7.02, "tensor": [[7.09, -0.48, 0], [0.48, 7.09, 0], [0, 0, 6.88]]}, {"site": "Nb", "mean": 5.63, "tensor": [[5.86, 0.01, 0], [-0.01, 5.86, 0], [0, 0, 5.17]]}, {"site": "P", "mean": 4.72, "tensor": [[4.73, -0.11, 0.14], [-0.3, 5.12, 0.35], [1.2, 0.9, 4.29]]}, {"site": "O1", "mean": -2.29, "tensor": [[-1.61, 0.76, 0.45], [1.07, -3.66, -1.2], [0.78, -1.44, -1.59]]}, {"site": "O2", "mean": -2.27, "tensor": [[-1.63, 0.87, 0.89], [0.8, -2.62, -1.58], [0.6, -1.37, -2.56]]}, {"site": "O3", "mean": -1.98, "tensor": [[-1.62, -0.74, -0.83], [-0.53, -1.97, -1.12], [-0.49, -1.12, -2.34]]}, {"site": "O4", "mean": -2.4, "tensor": [[-1.55, -1.14, -0.54], [-1.03, -3.83, -1.23], [-0.75, -1.59, -1.81]]}]}, "structure": {"cell": {"a": 8.797, "c": 21.93}, "sites": [["Ta", "6a", 0, 0, -0.001], ["Nb", "6a", 0, 0, 0.2165], ["P", "18b", 0.0052, 0.287, 0.108], ["O", "18b", 0.021, 0.2028, 0.7663], ["O", "18b", 0.0328, 0.1969, 0.0521], ["O", "18b", 0.1521, 0.4666, 0.832], ["O", "18b", 0.1725, 0.4686, 0.1149]], "relaxed_in": "r²SCAN", "starting_structure": "a guess, made by putting other elements into another crystal's structure, and relaxing or resizing it with learned potentials"}, "ground_state": {"method": "r²SCAN", "program": "dft", "energy_above_hull_meV_per_atom": 0, "magnetic_order": "ferromagnetic", "kind_of_order_is_decided_in_this_method": false}, "notes_on_the_results": {"notes": ["Where the gap without exact exchange is narrow or closed, as it is here, HSE06's electronic permittivity can be far off.", "The structure's stability wasn't tested in HSE06. In r²SCAN a vibration at Γ is imaginary, at 269i cm⁻¹.", "The remaining notes are on the crystal's structure and ground state.", "The magnetic order is undecided, since the lowest states are too close to rank with confidence.", "The gap depends on the order: in r²SCAN and on the same k-points, another state, with opposed spins and no net moment, has a gap that is 0.10 eV wider.", "Without a U, the gap in r²SCAN of a compound with moments on an open d shell can be several times too narrow."]}, "run_times": {"this_property": ["HSE06 single point (34 atoms, 16 k-points, spin-polarised): 4.1 min on 16 vCPUs (Intel Xeon).", "HSE06 DFPT permittivity and Born charges with their ground state (34 atoms, 16 k-points, further k-points of its own for the field's response, spin-polarised): 8.3 min on 32 vCPUs (Intel Xeon).", "Together these used 5.5 vCPU-hours."]}}